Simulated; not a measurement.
{"formula": "Ba2FeO3F", "space_group": "P4/nmm", "property": "surface energy and band edges", "of": {"face": "(1 0 2)", "termination": "half a plane of O, with Fe at 0.16 Å, half a plane of Ba at 0.85 Å, O at 1.11 Å, half a plane of O at 1.73 Å and F at 2.23 Å beneath it as cut"}, "method": {"name": "r²SCAN+U (U = 2.5 eV on Fe) on a slab, with HSE06 for the band edges that are marked so", "program": "dft", "known_error": "Magnets with a gap are untested, and on ten faces of other crystals ionisation energies were on average 0.8 eV too low in r²SCAN and 0.4 eV off in HSE06, and up to 1.7 and 1.1 too low. No slab in those tests had a U."}, "notes": ["The slab was started in the crystal's magnetic order, and no other was tried at the face.", "The band edges are the crystal's own, and leave out the face's states in the gap.", "The moments are sizes, for each element's outermost atoms, however deep those lie. Each is within a sphere whose radius is about 0.4 of its atom's shortest bond, so a change in that bond at the face changes the value by that alone.", "The cut isn't flat, but goes round some atoms.", "The cut breaks 12.4 Ba–O (2.68 to 2.86 Å), 9.3 Ba–F (2.74 to 2.90 Å) and 3.1 Fe–O (2.02 Å) bonds per nm², for the two new faces together.", "With a U, the d or f electrons at a face may have several states, and no other was sought.", "The slab is bare and stoichiometric. A learned potential (PET-OMat) chose its cut and starting positions, from which r²SCAN+U relaxed it, with its middle held. A reconstruction may have been missed.", "The remaining notes are on the crystal's structure and ground state.", "In our tests on oxides, the gap in r²SCAN with a U missed measured ones by 0.5 eV on average, and was about as often too wide as too narrow.", "r²SCAN+U can choose the wrong magnetic order, or give one to a crystal that really has none."], "values": {"surface_energy_J_per_m2": 0.84, "ionisation_energy_eV": 3.88, "electron_affinity_eV": 1.08, "ionisation_energy_hse06_eV": 4.46, "electron_affinity_hse06_eV": 0.65, "gap_at_face_eV": 2.19, "filled_surface_states_above_valence_top_eV": 0.18, "empty_surface_states_below_conduction_bottom_eV": 0.43, "tensile_surface_stress_averaged_over_directions_N_per_m": 0.9, "outer_atoms_move_out_from_slab_middle_A": {"O": 0.06}, "moment_within_spheres_of_topmost_atoms_μB": {"Fe": 3.63}, "their_moment_within_spheres_in_the_crystal_μB": {"Fe": 3.78}}, "structure": {"origin_choice": 2, "cell": {"a": 3.977, "c": 14.068}, "sites": [["Ba", "2c", 0.25, 0.25, 0.1044], ["Ba", "2c", 0.25, 0.25, 0.3773], ["Fe", "2c", 0.25, 0.25, 0.7738], ["O", "2c", 0.25, 0.25, 0.9098], ["O", "4f", 0.75, 0.25, 0.25], ["F", "2c", 0.25, 0.25, 0.572]], "relaxed_in": "r²SCAN+U (U = 2.5 eV on Fe)", "starting_structure": "a calculated one from the Open Quantum Materials Database", "slab": {"atoms": 140, "thickness_A": 17.3, "surface_cell": {"a": 7.95, "b": 16.16, "gamma": 90.0}}}, "ground_state": {"method": "r²SCAN+U", "program": "dft", "energy_above_hull_meV_per_atom": 0, "magnetic_order": "antiferromagnetic"}, "run_times": {"this_property": ["The learned potential PET-OMat, first guess at the structure, which DFT may not use (28 atoms): 8 s on 4 vCPUs (AMD EPYC).", "The learned potential PET-OMat, screening and relaxations of candidate slabs, 4 runs: from 60 s (at most 96 atoms, 1 face) to 5.8 min (at most 200 atoms, 6 faces) on 16 vCPUs, summing to 9.8 min.", "r²SCAN+U relaxation in a fixed cell, 6 runs (spin-polarised, cell with vacuum): from 8 s (28 atoms, 9 k-points, 4 steps) to 4.4 min (140 atoms, 6 k-points, 5 steps) on 16 vCPUs, summing to 8.7 min.", "r²SCAN+U single point, 10 runs (spin-polarised): from 17 s (84 atoms, 2 k-points, cell with vacuum) to 3.8 min (140 atoms, 6 k-points, cell with vacuum) on 16 vCPUs, summing to 12 min.", "r²SCAN+U single point, 2 runs (28 atoms, spin-polarised): 31 s (9 k-points, cell with vacuum) and 66 s (32 k-points) on 4 vCPUs (Intel Xeon).", "r²SCAN+U single point with band energies, 3 runs (spin-polarised, cell with vacuum): from 91 s (56 atoms, 16 k-points, bands at 28 k-points) to 8.6 min (140 atoms, 6 k-points, bands at 17 k-points) on 16 vCPUs (Intel Xeon), summing to 18 min.", "r²SCAN+U single point with band energies (28 atoms, 16 k-points, bands at 1 k-point, spin-polarised): 41 s on 4 vCPUs (Intel Xeon).", "HSE06 single point with band energies (28 atoms, 16 k-points, bands at 5 k-points, spin-polarised): 35 s on 16 vCPUs (AMD EPYC).", "HSE06 single point, 3 runs (spin-polarised, cell with vacuum): from 57 s (28 atoms, 9 k-points) to 8.0 min (84 atoms, 2 k-points) on 16 vCPUs, summing to 14 min.", "Together these used 17 vCPU-hours.", "These runs were for 3 cuts of its faces together."]}}